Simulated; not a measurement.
{"formula": "Ca3Ga2P4", "space_group": "C2/c", "property": "Seebeck coefficient against doping and temperature", "of": {"carriers": "holes"}, "method": {"name": "Boltzmann equation at a constant relaxation time, on r²SCAN's bands with spin–orbit coupling", "program": "The DFT code and BoltzTraP2 26.3.1"}, "notes": ["BoltzTraP2 interpolated the bands from 409 k-points that symmetry leaves distinct, and misses further points near the edges by about 3 meV.", "Each mass is that of one parabolic band with as many holes and the same conductivity or Seebeck coefficient.", "The values without an axis are for grains of all orientations side by side. In so low a symmetry the axes are the conductivity's principal ones, which are found anew at each doping and temperature.", "While one sign of carrier conducts, the coefficient depends on how the relaxation time changes with energy, and not on its length. The second set of values has scattering in proportion to the density of states, which in doped crystals missed measurements by more, nearly always falling short, and sometimes had the wrong sign.", "Doping only moves the Fermi level in the static crystal's bands, which is crude at 10²¹ per cm³. Phonon drag and polarons are left out, and whether the crystal can be so doped or so heated isn't calculated.", "The remaining notes are on the crystal's structure and ground state.", "The gap in r²SCAN is typically 20 to 30% too narrow, by our tests."], "caution": "Some of these results are doubtful; see the notes after them.", "structure": {"cell": {"a": 12.619, "b": 9.851, "c": 6.454, "beta": 91.02}, "sites": [["Ca", "4e", 0, 0.1004, 0.25], ["Ca", "8f", 0.1215, 0.3728, 0.9759], ["Ga", "8f", 0.2026, 0.1213, 0.5918], ["P", "8f", 0.1141, 0.3279, 0.4785], ["P", "8f", 0.1539, 0.088, 0.9382]], "relaxed_in": "r²SCAN", "starting_structure": "a calculated one from the Materials Project"}, "values": {"net_doping_per_cm3": [1e+18, 1e+19, 1e+20, 1e+21], "seebeck_coefficient_microvolt_per_K": {"300 K": [372, 186, 61, null], "600 K": [471, 278, 117, null], "900 K": [535, 340, 166, 72]}, "seebeck_coefficient_with_scattering_by_density_of_states_microvolt_per_K": {"300 K": [313, 133, 23, null], "600 K": [404, 212, 56, null], "900 K": [460, 265, 91, -11]}, "seebeck_coefficient_by_axis_microvolt_per_K": {"best conducting": {"300 K": [369, 183, 56, null], "600 K": [464, 270, 107, null], "900 K": [523, 328, 152, 63]}, "second": {"300 K": [377, 191, 67, null], "600 K": [481, 288, 128, null], "900 K": [548, 353, 178, 72]}, "third": {"300 K": [375, 190, 66, null], "600 K": [479, 286, 127, null], "900 K": [548, 354, 181, 84]}}, "conductivity_over_relaxation_time_1e18_per_ohm_m_s": {"300 K": [0.074, 0.71, 5.6, null], "600 K": [0.063, 0.62, 5.2, null], "900 K": [0.054, 0.53, 4.7, 27]}, "conductivity_over_relaxation_time_by_axis_1e18_per_ohm_m_s": {"best conducting": {"300 K": [0.13, 1.2, 9.0, null], "600 K": [0.11, 1.0, 8.2, null], "900 K": [0.086, 0.85, 7.1, 34]}, "second": {"300 K": [0.049, 0.48, 4.1, null], "600 K": [0.044, 0.43, 3.9, null], "900 K": [0.04, 0.39, 3.6, 24]}, "third": {"300 K": [0.045, 0.44, 3.7, null], "600 K": [0.04, 0.4, 3.5, null], "900 K": [0.036, 0.36, 3.3, 24]}}, "undoped_seebeck_coefficient_microvolt_per_K": {"900 K": 347}, "undoped_seebeck_coefficient_with_scattering_by_density_of_states_microvolt_per_K": {"900 K": 699}, "undoped_seebeck_coefficient_by_axis_microvolt_per_K": {"best conducting": {"900 K": 540}, "second": {"900 K": 86}, "third": {"900 K": 280}}, "undoped_conductivity_over_relaxation_time_1e18_per_ohm_m_s": {"900 K": 0.0024}, "undoped_conductivity_over_relaxation_time_by_axis_1e18_per_ohm_m_s": {"best conducting": {"900 K": 0.0033}, "second": {"900 K": 0.002}, "third": {"900 K": 0.0019}}, "undoped_carriers_of_each_sign_per_cm3": {"900 K": 3.3e+16}, "fermi_level_below_the_valence_band_top_eV": {"300 K": [-0.05, 0.03, 0.17, null], "600 K": [-0.15, -0.03, 0.15, null], "900 K": [-0.29, -0.11, 0.11, 0.48]}, "conductivity_mass_in_electron_masses": {"300 K": [0.38, 0.39, 0.5, null], "600 K": [0.44, 0.46, 0.54, null], "900 K": [0.52, 0.53, 0.6, 1.0]}, "seebeck_mass_in_electron_masses": {"300 K": [0.39, 0.4, 0.45, null], "600 K": [0.42, 0.43, 0.47, null], "900 K": [0.46, 0.47, 0.51, 0.82]}, "highest_power_factor_over_relaxation_time_1e10_W_per_m_K2_s": {"300 K": 2.6, "600 K": 7.2, "900 K": 14}, "doping_at_that_power_factor_per_cm3": {"300 K": 2e+19, "600 K": 7e+19, "900 K": 1e+21}, "seebeck_coefficient_at_that_power_factor_microvolt_per_K": {"300 K": 136, "600 K": 134, "900 K": 72}, "with_a_coefficient_of_at_least_100_microvolt_per_K": {"highest_power_factor_over_relaxation_time_1e10_W_per_m_K2_s": {"900 K": 13}, "doping_at_that_power_factor_per_cm3": {"900 K": 4e+20}, "seebeck_coefficient_at_that_power_factor_microvolt_per_K": {"900 K": 101}}, "gap_of_these_bands_eV": 1.31}, "ground_state": {"method": "r²SCAN", "program": "dft", "energy_above_hull_meV_per_atom": 0, "magnetic_order": "none"}, "notes_on_the_results": {"notes": ["The bands have a gap of 1.31 eV, against a gap of 1.31 eV without spin–orbit coupling.", "Within 0.3 eV of their top, the valence bands have maxima at Γ (one valley).", "The undoped values hang on the gap, and the coefficient above all on the assumption that electrons and holes have the same relaxation time. At 900 K they hold only for a perfect crystal, since a real one's defects can outnumber so few carriers. At 300 and 600 K the gap is too wide for the sums to give them.", "A null Seebeck coefficient at one doping is where the Fermi level would lie over 0.5 eV beyond the gap, which wasn't calculated.", "The highest power factor is sought among the dopings of 10¹⁷ to 10²¹ per cm³ that give the coefficient the carriers' own sign, and leave the Fermi level within 0.5 eV of the gap. At 900 K it is still rising at one of those limits. At 900 K its coefficient is under 100 μV/K in size, so the carriers' own conduction of heat would leave a poor thermoelectric."], "on_the_method": {"known_error": "In our only tests with gaps over 1 eV in r²SCAN, on three oxides and TiCoSb, whose gaps reach 2.2 eV, it fell short of all 14 measured coefficients, typically by a third."}}, "run_times": {"this_property": ["r²SCAN+SOC single point with band energies, 3 runs (18 atoms, 24 k-points): from 31 s (bands at 30 k-points) to 3.2 min (bands at 199 k-points) on 16 vCPUs (AMD EPYC), summing to 6.3 min.", "BoltzTraP2, band interpolation and Boltzmann transport (18 atoms, 11 bands, 409 irreducible k-points): 3 s on 4 vCPUs (AMD EPYC).", "BoltzTraP2, band interpolation and search for valleys (18 atoms, 11 bands, 409 irreducible k-points): 2 s on 4 vCPUs (AMD EPYC).", "Together these used 1.7 vCPU-hours."]}}